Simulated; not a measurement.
{"formula": "K2PdAs2", "space_group": "Cmcm", "property": "effective masses", "method": {"name": "r²SCAN+rVV10 without spin–orbit coupling or phonons, as the bare bands' conductivity masses, averaged over each edge's carriers at 300 K", "program": "The DFT code and BoltzTraP2 26.3.1"}, "notes": ["A carrier's mass is the harmonic mean over directions.", "The distance to the next band is the least at one k-point, among the states within 0.1 eV of the edge.", "Coordinates of k are in the reciprocal axes of the conventional cell."], "caution": "Some of these results are doubtful; see the notes after them.", "structure": {"cell": {"a": 6.437, "b": 14.308, "c": 5.954}, "sites": [["K", "4c", 0, 0.2046, 0.25], ["K", "4c", 0, 0.5821, 0.25], ["Pd", "4a", 0, 0, 0], ["As", "8g", 0.1871, 0.8869, 0.25]], "relaxed_in": "r²SCAN+rVV10", "starting_structure": "a calculated one from the Materials Project"}, "values": {"electron_mass_mₑ": 1.1, "electron_masses_by_direction_mₑ": {"along a": 0.42, "along c": 3.2, "along b": 7.8}, "electron_density_of_states_mass_mₑ": 4.5, "effective_density_of_conduction_states_at_300_K_per_cm3": 2.4e+20, "conduction_bottom_at": "near k = (0.53, 0.05, 0.33)", "distance_to_the_next_conduction_band_eV": 0.0, "hole_mass_mₑ": 0.88, "hole_masses_by_direction_mₑ": {"along c": 0.3, "along b": 13, "along a": 25}, "hole_density_of_states_mass_mₑ": 4.3, "effective_density_of_valence_states_at_300_K_per_cm3": 2.3e+20, "valence_top_at": "near k = (0.37, 1, 0)", "distance_to_the_next_valence_band_eV": 0.54}, "ground_state": {"method": "r²SCAN+rVV10", "program": "dft", "energy_above_hull_meV_per_atom": 0, "magnetic_order": "none"}, "notes_on_the_results": {"notes": ["HSE06 puts the valence top at zone-boundary point k = (0, 1, 0.5), so the holes' masses may differ from these.", "The gap of these bands, 0.84 eV, is well under HSE06's with spin–orbit coupling, 1.53, so their edges may be other states than the real ones, or have other shapes.", "The remaining notes are on the crystal's structure and ground state.", "At its size, the gap in r²SCAN+rVV10 is typically 20 to 40% too narrow, by our tests, and can be under half the real one."], "on_the_method": {"known_error": "These bands' gap is far from HSE06's, which our tests don't cover, and a light band's mass can then be off by a factor of two or more."}}, "run_times": {"this_property": ["r²SCAN+rVV10 single point with band energies, 6 runs (10 atoms, 96 k-points): from 8 s (bands at 42 k-points) to 24 s (bands at 320 k-points) on 16 vCPUs (AMD EPYC), summing to 86 s.", "r²SCAN+rVV10 single point with band energies (10 atoms, 96 k-points, bands at 1 k-point): 14 s on 4 vCPUs (AMD EPYC).", "BoltzTraP2, band interpolation and Boltzmann transport (10 atoms, 5 bands, 757 irreducible k-points): 33 s on 4 vCPUs (Intel Xeon).", "Together these used 26 vCPU-minutes."]}}